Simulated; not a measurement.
{"formula": "RbPd(SO4)2", "space_group": "P-1", "property": "magnetocrystalline anisotropy and orbital moments", "method": {"name": "r²SCAN with spin–orbit coupling, by second variation with a local stand-in for r²SCAN's exchange–correlation kernel in the spins' response", "program": "dft", "known_error": "Our tests hardly cover such a crystal, and so don't give its error."}, "notes": ["These values belong to the calculated collinear order, which may well not be the real one, and another order would have others.", "Orbital moments are means over a site's atoms, within atomic spheres, in second variation, and positive where parallel to the atom's spin.", "With 4d and 5d ions we have set three insulators against measurements, whose sizes are uncertain by a factor of two or three. For SrRu₂O₆ and NaOsO₃ r²SCAN gave the measured easy axis, but a smaller size, by up to about five times, or fifteen with canting left out. For (NH₄)₂ReF₆, with rubidium standing in for its ammonium, it gave about twice the size that a powder's susceptibility suggests, and the other sign.", "The finest k-mesh has 840 points, with 104 empty bands and a smearing of 0.05 eV.", "The anisotropy is for 0 K, and includes the dipolar energy. We haven't tested the orbital moments against measurements.", "An element's sites are numbered as they come in the structure.", "The remaining notes are on the crystal's structure and ground state.", "r²SCAN can choose the wrong magnetic order, or give one to a crystal that really has none."], "caution": "Some of these results are doubtful; see the notes after them.", "structure": {"cell": {"a": 4.187, "b": 5.014, "c": 8.917, "alpha": 77.16, "beta": 88.89, "gamma": 74.88}, "sites": [["Rb", "1a", 0, 0, 0], ["Pd", "1g", 0, 0.5, 0.5], ["S", "2i", 0.4562, 0.6221, 0.7343], ["O", "2i", 0.2169, 0.7323, 0.5942], ["O", "2i", 0.2383, 0.5856, 0.3108], ["O", "2i", 0.3206, 0.4573, 0.8612], ["O", "2i", 0.4582, 0.1341, 0.2348]], "relaxed_in": "r²SCAN", "starting_structure": "a calculated one from the Alexandria database"}, "values": {"anisotropy_constant_MJ_per_m3": 0.42, "anisotropy_energy_meV_per_magnetic_atom": 0.46, "easy_axis": "[0.22 0.42 1]", "hard_axis": "[1 0.95 −0.33]", "direction_is_clear_of_the_known_error": null, "spin_magnetisation_T": 0.07, "orbital_moments_μB": {"spins along [0.22 0.42 1]": {"Pd": 0.064, "O1": 0.006, "O2": 0.003}, "spins along [1 −0.79 0.12]": {"Pd": -0.001, "O1": 0.006, "O2": 0.008}}}, "ground_state": {"method": "r²SCAN", "program": "dft", "energy_above_hull_meV_per_atom": 37, "magnetic_order": "ferromagnetic", "kind_of_order_is_decided_in_this_method": false}, "notes_on_the_results": {"notes": ["These values may be far off, even in sign, since it is an insulator whose Pd has 4 of one spin's d orbitals, and 3 of the other's, over 80% full.", "Spin–orbit coupling is added to the collinear state by second variation. In r²SCAN the spin moments within atomic spheres are Pd 0.37, O1 0.07, O2 0.09, O3 0.03, O4 0.03 μB. Without spin–orbit coupling, and on a rough k-mesh, the gap is about 0.2 eV.", "The easiest direction comes out as [0.22 0.42 1]. Spins along [1 −0.79 0.12] cost 0.46 meV per magnetic atom more, and along [1 0.95 −0.33], the hardest, 0.96. The barrier between the first two is K = 0.42 MJ/m³.", "In meV per magnetic atom, the energy along [1 −0.79 0.12] less that along [0.22 0.42 1] is made of +0.46 from spin–orbit coupling in second variation and +0.00 from the dipolar fields of every atom's moment, an anion's too (without a sample's shape). Half the change in each element's spin–orbit energy is Rb +0.00, Pd +0.57, S +0.00, O +0.02. That splits what two elements cause together equally between them, and would add up to the first part if second order were exact.", "The anisotropy field 2|K|/M would be 15.9 T and the hardness 10.96, but no field, magnetic hardness or energy product is given as a value where μ₀M is under 0.2 T.", "The remaining notes are on the crystal's structure and ground state.", "The crystal lies 37 meV per atom above another structure of this formula, one from OQMD in space group P-1 too but with its atoms arranged differently.", "The magnetic order is undecided, since the lowest states are too close to rank with confidence.", "Without a U, the gap in r²SCAN of a compound with moments on an open d shell can be several times too narrow."]}, "run_times": {"this_property": ["r²SCAN single point with force-theorem magnetic anisotropy, 2 runs (12 atoms, 105 k-points, spin-polarised): 37 s and 2.5 min (840-point k-mesh for the non-self-consistent bands) on 16 vCPUs (Intel Xeon).", "pymatgen, Ewald sums of magnetic dipoles: 1 s on 4 vCPUs (Intel Xeon).", "Together these used 50 vCPU-minutes."]}}